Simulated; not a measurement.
{"formula": "Zr5GeBi2", "space_group": "Pbam", "property": "relaxed structure and formation energy", "method": {"name": "r²SCAN", "program": "dft", "known_error": "On compounds other than oxides and halides in our tests, it missed measured formation enthalpies by 0.06 eV per atom and volumes by 1.6% on average. Its competing phases and elements may have used any of our builds. Put on one zero, their energies agreed within 0.13 meV per atom in nine of ten, but about one magnetic run in fifty ended in another state."}, "notes": ["A learned potential took the relaxation's first steps, and DFT finished it. No distortion of lower symmetry was looked for, except any that an order of spins or orbitals brings, so the crystal may be unstable against one.", "The hull is built from a list of measured and predicted phases of these elements, in the same method. Most of those were relaxed by a learned potential and then loosely by DFT, which in a few left the potential's cell as it was.", "In our tests the cohesive energies of 22 transition metals missed by 0.4 eV per atom on average, and a compound carries its elements' errors in proportion.", "Without spin–orbit coupling, which lowers free atoms of Tl, Pb, Bi and Po, the cohesive energy is too high.", "The states at the Fermi level are averaged over about 0.1 eV.", "A label such as Zr1 counts that element's sites, in the structure's order.", "The formation energy is relative to ω-Zr (lower in r²SCAN than its usual form), diamond Ge and rhombohedral Bi.", "Our list of phases has no other structure of this formula, so none was compared."], "values": {"formation_energy_eV_per_atom": -0.524, "energy_above_hull_meV_per_atom": 89, "cohesive_energy_eV_per_atom": 5.14, "band_gap_eV": 0.0, "states_at_fermi_level_per_eV_per_atom": 0.63, "unenhanced_sommerfeld_coefficient_mJ_per_K2_per_mol_of_atoms": 1.48, "density_g_per_cm3": 8.54, "volume_Å3_per_atom": 23.0, "magnetic_order": "none", "formation_energy_with_spin_orbit_eV_per_atom": -0.5, "band_gap_with_spin_orbit_eV": 0.0, "states_at_fermi_level_with_spin_orbit_per_eV_per_atom": 0.61, "dimensions_of_bonding": 3, "is_polar": false, "nearest_neighbours_Å": {"Zr–Ge": 2.6, "Zr–Bi": 2.99}, "neighbours": {"Zr1": "4 Bi at 3.00 Å and 8 Zr (4 at 3.17, 2 at 3.56 and 2 at 3.67 Å)", "Zr2": "1 Ge at 2.60 Å, 4 Bi (2 at 2.99 and 2 at 3.00 Å) and 6 Zr at 3.55 to 3.67 Å", "Zr3": "2 Ge at 2.73 Å (100° apart), 3 Bi (1 at 3.07, 1 at 3.14 and 1 at 3.28 Å) and 7 Zr at 3.17 to 3.66 Å", "Ge": "6 Zr (2 at 2.60 and 4 at 2.73 Å) [octahedron, angles 80 to 100°]", "Bi": "9 Zr at 2.99 to 3.28 Å"}, "lowest_mixture_of_other_formulas": [{"formula": "Zr10GeBi6", "space_group": "P-31m", "share_of_atoms": 0.455, "formation_energy_eV_per_atom": -0.554, "structure_is_by_analogy": true}, {"formula": "Zr6GeBi2", "space_group": "P-62m", "share_of_atoms": 0.402, "formation_energy_eV_per_atom": -0.587, "structure_is_from": "OQMD"}, {"formula": "Zr5Ge3", "space_group": "P6_3/mcm", "share_of_atoms": 0.143, "formation_energy_eV_per_atom": -0.874, "structure_is_from": "the Materials Project"}], "energy_above_that_mixture_meV_per_atom": 89}, "structure": {"cell": {"a": 7.565, "b": 11.639, "c": 4.179}, "sites": [["Zr", "2a", 0, 0, 0], ["Zr", "4g", 0.133, 0.2937, 0], ["Zr", "4h", 0.2052, 0.571, 0.5], ["Ge", "2c", 0, 0.5, 0], ["Bi", "4h", 0.0874, 0.8239, 0.5]], "relaxed_in": "r²SCAN", "before_relaxation": {"source": "a calculated one from the Alexandria database", "space_group": "Pbam", "cell": {"a": 7.578, "b": 11.538, "c": 4.253}, "sites": [["Zr", "2a", 0, 0, 0], ["Zr", "4g", 0.1377, 0.2915, 0], ["Zr", "4h", 0.2061, 0.5666, 0.5], ["Ge", "2c", 0, 0.5, 0], ["Bi", "4h", 0.0857, 0.8222, 0.5]]}}, "notes_on_the_results": {"notes": ["The values with spin–orbit coupling rest on a further run, with no atom moved. All the others leave it out. In our tests on four compounds of Pb, formation energies lay 0.12 eV per atom below measured enthalpies on average without the coupling, and 0.03 below with it. The coupling's change in the states at the Fermi level is only rough, above all near a band's edge, since its tetrahedra aren't corrected for the bands' curvature.", "No lower state came from starting with parallel or opposed spins."]}, "run_times": {"relaxation_and_ground_state": ["The learned potential PET-MAD, first guess at the structure, which DFT may not use (16 atoms): 9 s on 4 vCPUs (Intel Xeon).", "r²SCAN single point, 3 runs (16 atoms): from 12 s (96 k-points, light settings) to 42 s (30 k-points, spin-polarised) on 4 vCPUs, summing to 79 s.", "r²SCAN single point, 8 runs: from 7 s (16 atoms, 135 k-points, spin-polarised, light settings) to 57 s (32 atoms, 48 k-points, spin-polarised, light settings) on 16 vCPUs, summing to 3.4 min.", "r²SCAN relaxation (16 atoms, 120 k-points, 8 steps): 37 s on 16 vCPUs (Intel Xeon).", "r²SCAN single point with band energies (16 atoms, 120 k-points, bands at 126 k-points): 39 s on 16 vCPUs (Intel Xeon).", "r²SCAN single point with density of states (16 atoms, 72 k-points, 576-point k-mesh for the density of states): 26 s on 16 vCPUs (Intel Xeon).", "r²SCAN+SOC single point with density of states (16 atoms, 72 k-points, 576-point k-mesh for the density of states): 98 s on 16 vCPUs (Intel Xeon).", "Together these used 1.9 vCPU-hours."]}}